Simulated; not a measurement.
{"formula": "WRu3", "space_group": "Pm-3m", "property": "band gap", "method": {"name": "HSE06, without phonons or spin–orbit coupling", "program": "dft", "known_error": "In our tests HSE06 closed several narrow gaps, of up to 0.3 eV, and an optical one of 0.75 eV. A zero can also be false where the real crystal has a lower symmetry."}, "caution": "The crystal's structure or ground state is in some doubt; see the notes after the results.", "values": {"band_gap_eV": 0.0, "band_gap_with_spin_orbit_eV": null}, "structure": {"cell": {"a": 3.833}, "sites": [["W", "1a", 0, 0, 0], ["Ru", "3c", 0, 0.5, 0.5]], "relaxed_in": "r²SCAN", "starting_structure": "a calculated one from the Alexandria database"}, "ground_state": {"method": "r²SCAN", "program": "dft", "energy_above_hull_meV_per_atom": 38, "band_gap_eV": 0.0, "band_gap_with_spin_orbit_eV": 0.0, "magnetic_order": "none"}, "notes_on_the_results": {"notes": ["HSE06 with spin–orbit coupling wasn't run, since so plain a metal would have no gap with it either.", "The remaining notes are on the crystal's structure and ground state.", "The crystal lies 38 meV per atom above another structure of this formula, one from the Materials Project in space group P6_3/mmc."]}, "run_times": {"this_property": ["HSE06 single point with band energies (4 atoms, 256 k-points, bands at 5 k-points): 8 s on 16 vCPUs (AMD EPYC)."]}}